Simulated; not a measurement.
{"formula": "Ba2Cu2P2Te2O13", "space_group": "C2/c", "property": "phonon spectrum", "method": {"name": "harmonic phonons by finite displacements in r²SCAN", "program": "The DFT code for the forces and phonopy 4.13 for the interpolation, with our own scripts for the force constants and sums", "known_error": "In our tests of r²SCAN on magnetic insulators, mostly with a U, the highest optical frequency at Γ, without any longitudinal shift, was typically 1% from the measured one and at worst 35% (17 crystals), and the entropy, which lacks the spins' part, up to 22% too low (4)."}, "notes": ["The force constants are from frozen waves at 6 distinct wavevectors, on a superlattice that is at least 14 Å across.", "The LO–TO splitting is from Born charges and ε∞ found by perturbation theory with PBEsol+U, on the crystal as relaxed in PBEsol+U, with a U of 7 eV on Cu, so the longitudinal modes and the highest frequency are less sure than the rest.", "The sums over the modes are given whether or not the crystal survives to each temperature, and leave out anharmonicity, thermal expansion and the spins' part.", "The forces are those of its calculated ferrimagnetic order at 0 K.", "An instability between the calculated wavevectors could be missed, as could a weak one to a uniform strain.", "The Debye temperature is that of a Debye spectrum with the same mean frequency, and can lie far from the usual one, which rests on the sound waves.", "The dispersion's lines are in the reciprocal axes of the conventional cell, and run from Γ up to the wave that doubles the primitive cell. A point with * is interpolated, which is least sure for the lowest branches, and can make a real mode imaginary. At ζ = 0 the longitudinal modes have their shift for that direction. Only the lowest and the highest modes are listed, and … stands for the rest.", "Wavevectors q are in the reciprocal axes of the conventional cell.", "The values leave out spin–orbit coupling.", "The remaining notes are on the crystal's structure and ground state.", "r²SCAN can choose the wrong magnetic order, or give one to a crystal that really has none."], "caution": "Some of these results are doubtful; see the notes after them.", "values": {"has_imaginary_modes": null, "highest_frequency_cm-1": 1112, "optical_frequencies_at_gamma_cm-1": [53, 58, 63, 64, 66, 67, 75, 79, 81, 82, 88, 90, 90, 92, 92, 93, 96, 104, 104, 105, 107, 110, 116, 125, 127, 130, 133, 133, 136, 139, 144, 151, 154, 159, 165, 165, 169, 172, 172, 182, 189, 197, 199, 199, 199, 205, 211, 222, 224, 225, 234, 236, 236, 241, 260, 266, 270, 270, 273, 311, 312, 312, 319, 325, 327, 331, 336, 362, 372, 378, 388, 398, 403, 410, 418, 419, 423, 441, 456, 468, 470, 484, 490, 491, 499, 532, 534, 539, 546, 548, 549, 553, 554, 573, 576, 605, 606, 611, 611, 689, 697, 698, 710, 741, 744, 746, 748, 926, 926, 928, 929, 955, 956, 974, 980, 995, 1001, 1015, 1021, 1075, 1082, 1084, 1112], "frequencies_at_zone_boundary_cm-1": {"q = (1, 0, 0)": [13, 33, 35, 46, 58, 61, 67, 68, 70, 73, 74, 77, 84, 86, 90, 90, 91, 94, 96, 96, 103, 103, 108, 114, 115, 120, 122, 127, 128, 132, 134, 139, 142, 148, 149, 154, 158, 160, 162, 169, 172, 176, 189, 191, 192, 196, 205, 206, 206, 212, 214, 222, 231, 232, 236, 244, 257, 258, 263, 266, 276, 287, 311, 312, 314, 318, 318, 325, 336, 338, 359, 375, 387, 388, 392, 405, 408, 421, 424, 430, 444, 462, 462, 474, 481, 489, 490, 503, 532, 535, 543, 543, 547, 555, 563, 563, 564, 567, 601, 608, 612, 615, 690, 703, 712, 726, 744, 745, 745, 750, 926, 929, 930, 931, 956, 957, 977, 981, 991, 1016, 1021, 1038, 1082, 1085, 1086, 1108], "q = (1/2, 1/2, 1/2)": [34, 47, 51, 62, 62, 64, 67, 72, 73, 78, 78, 80, 84, 86, 86, 88, 91, 92, 93, 103, 106, 109, 113, 115, 117, 120, 122, 126, 132, 135, 136, 137, 138, 141, 153, 159, 162, 163, 166, 169, 177, 178, 183, 186, 188, 189, 196, 200, 201, 206, 218, 225, 228, 234, 236, 246, 246, 253, 263, 265, 271, 276, 310, 312, 321, 321, 325, 328, 332, 338, 362, 378, 384, 394, 395, 403, 405, 411, 412, 434, 435, 447, 480, 484, 486, 493, 494, 497, 538, 542, 543, 546, 550, 552, 562, 563, 566, 574, 601, 606, 616, 619, 688, 700, 706, 707, 745, 745, 746, 748, 926, 927, 928, 930, 958, 958, 983, 984, 995, 1000, 1018, 1024, 1090, 1091, 1093, 1093], "q = (1/2, 1/2, 0)": [35, 37, 51, 52, 57, 63, 68, 68, 69, 73, 75, 76, 83, 83, 85, 88, 93, 97, 98, 100, 105, 106, 110, 110, 117, 119, 119, 120, 125, 132, 134, 139, 146, 147, 150, 153, 160, 165, 169, 172, 175, 180, 183, 185, 191, 198, 201, 205, 205, 212, 212, 222, 227, 232, 240, 240, 251, 260, 268, 270, 271, 278, 308, 313, 317, 318, 328, 329, 331, 333, 363, 369, 381, 388, 400, 404, 409, 414, 423, 425, 448, 448, 472, 476, 485, 486, 496, 497, 530, 536, 543, 543, 549, 552, 554, 562, 568, 573, 605, 608, 611, 615, 692, 700, 705, 707, 744, 744, 746, 747, 927, 927, 928, 929, 956, 959, 981, 985, 1002, 1010, 1017, 1020, 1080, 1082, 1096, 1098], "q = (0, 0, 1/2)": [35, 35, 54, 54, 64, 64, 69, 69, 76, 76, 80, 80, 84, 84, 91, 91, 92, 92, 96, 96, 106, 106, 114, 114, 117, 117, 127, 127, 130, 130, 136, 136, 146, 146, 149, 149, 162, 162, 166, 166, 176, 176, 186, 186, 195, 195, 201, 201, 204, 204, 222, 222, 229, 229, 240, 240, 248, 248, 263, 263, 272, 272, 312, 312, 319, 319, 329, 329, 337, 337, 371, 371, 392, 392, 404, 404, 411, 411, 422, 422, 441, 441, 481, 481, 491, 491, 494, 494, 538, 538, 546, 546, 551, 551, 567, 567, 581, 581, 602, 602, 617, 617, 695, 695, 705, 705, 743, 743, 749, 749, 926, 926, 929, 929, 962, 962, 978, 978, 994, 994, 1020, 1020, 1082, 1082, 1111, 1111], "q = (1, 0, 1/2)": [46, 46, 49, 49, 55, 55, 69, 69, 73, 73, 77, 77, 79, 79, 91, 91, 96, 96, 106, 106, 109, 109, 110, 110, 115, 115, 124, 124, 128, 128, 132, 132, 145, 145, 152, 152, 155, 155, 176, 176, 178, 178, 187, 187, 191, 191, 193, 193, 207, 207, 220, 220, 228, 228, 243, 243, 248, 248, 267, 267, 279, 279, 312, 312, 318, 318, 323, 323, 334, 334, 367, 367, 390, 390, 400, 400, 418, 418, 423, 423, 439, 439, 481, 481, 486, 486, 499, 499, 541, 541, 546, 546, 549, 549, 562, 562, 570, 570, 602, 602, 617, 617, 694, 694, 713, 713, 743, 743, 750, 750, 925, 925, 932, 932, 957, 957, 979, 979, 999, 999, 1026, 1026, 1082, 1082, 1102, 1102]}, "dispersion_cm-1": {"(ζ, 0, 0)": {"ζ = 0": [0, 0, 0, 58, 58, 64, 65, 66, 67, 75, 79, 81, 86, 88, 90, 91, 92, "…", 1036, 1082, 1083, 1084, 1112], "ζ = 1/2*": [14, 29, 46, 52, 56, 59, 63, 65, 68, 73, 75, 81, 82, 86, 87, "…", 1037, 1082, 1084, 1085, 1110], "ζ = 1": [13, 33, 35, 46, 58, 61, 67, 68, 70, 73, 75, 77, 84, 86, 90, "…", 1038, 1082, 1085, 1086, 1108]}, "(0, ζ, 0)": {"ζ = 0": [0, 0, 0, 53, 58, 63, 64, 66, 67, 75, 81, 81, 82, 88, 90, 92, 92, 92, "…", 1021, 1075, 1082, 1090, 1112], "ζ = 1/2*": [11, 39, 45, 54, 56, 64, 69, 70, 70, 73, 76, 76, 81, 82, 85, 87, "…", 1020, 1079, 1083, 1096, 1098], "ζ = 1": [13, 33, 35, 46, 58, 61, 67, 68, 70, 73, 75, 77, 84, 86, 90, "…", 1038, 1082, 1085, 1086, 1108]}, "(0, 0, ζ)": {"ζ = 0": [0, 0, 0, 58, 61, 64, 66, 67, 74, 75, 79, 81, 82, 88, 90, 91, 92, "…", 1021, 1082, 1084, 1104, 1112], "ζ = 1/4*": [15, 29, 45, 55, 62, 65, 68, 69, 74, 75, 75, 81, 82, 84, 88, "…", 1022, 1082, 1084, 1107, 1112], "ζ = 1/2": [35, 35, 54, 54, 64, 64, 69, 69, 76, 76, 80, 80, 84, 84, 91, 91, 92, 92, 96, 96, 106, 106, 114, 114, 117, 117, 127, 127, 130, 130, "…", 978, 978, 994, 994, 1020, 1020, 1082, 1082, 1111, 1111]}}, "density_of_states": {"bin_width_cm-1": 100, "percent_of_modes": [15, 22, 12, 10, 10, 8, 4, 5, 0, 7, 5, 1]}, "mean_frequency_cm-1": 390, "mean_frequency_by_element_cm-1": {"Ba": 92, "Cu": 210, "P": 625, "Te": 178, "O": 461}, "debye_temperature_of_the_mean_frequency_K": 749, "widest_gap_cm-1": 172, "branch_groups": [{"branches": 62, "range_cm-1": [0, 288], "kinetic_energy_percent": {"O": 44, "Ba": 19, "Te": 17, "Cu": 15}}, {"branches": 26, "range_cm-1": [305, 503], "kinetic_energy_percent": {"O": 83}}, {"branches": 10, "range_cm-1": [530, 587], "kinetic_energy_percent": {"O": 79, "P": 19}}, {"branches": 4, "range_cm-1": [601, 624], "kinetic_energy_percent": {"O": 79, "P": 18}}, {"branches": 4, "range_cm-1": [687, 734], "kinetic_energy_percent": {"O": 90}}, {"branches": 4, "range_cm-1": [741, 753], "kinetic_energy_percent": {"O": 92}}, {"branches": 4, "range_cm-1": [925, 933], "kinetic_energy_percent": {"O": 95}}, {"branches": 8, "range_cm-1": [955, 1043], "kinetic_energy_percent": {"O": 61, "P": 39}}, {"branches": 4, "range_cm-1": [1075, 1112], "kinetic_energy_percent": {"O": 56, "P": 43}}], "zero_point_energy_meV_per_atom": 72.6, "vibrational_free_energy_meV_per_atom": {"50 K": 72, "100 K": 70, "200 K": 58, "298 K": 39, "600 K": -55, "1000 K": -232}, "vibrational_entropy_J_per_K_mol_atoms": {"50 K": 2.4, "100 K": 7.1, "200 K": 15.4, "298 K": 22.0, "600 K": 36.5, "1000 K": 48.4}, "isochoric_heat_capacity_J_per_K_mol_atoms": {"50 K": 4.4, "100 K": 9.2, "200 K": 14.9, "298 K": 18.3, "600 K": 22.5, "1000 K": 24.0}, "isochoric_specific_heat_at_298_K_J_per_g_K": 0.414, "mean_on_site_force_constant_N_per_m": {"Ba": 85, "Cu": 224, "P": 967, "Te": 437, "O": 275}, "rms_displacement_along_one_axis_at_298_K_Å": null, "rms_displacement_along_one_axis_at_0_K_Å": null, "rms_displacement_by_axis_at_298_K_Å": null}, "structure": {"cell": {"a": 17.657, "b": 7.375, "c": 9.192, "beta": 99.95}, "sites": [["Ba", "8f", 0.1439, 0.1304, 0.6069], ["Cu", "4c", 0.25, 0.25, 0], ["Cu", "4e", 0, 0.1923, 0.25], ["P", "8f", 0.1637, 0.3325, 0.2676], ["Te", "8f", 0.0587, 0.3459, 0.9293], ["O", "4e", 0, 0.7821, 0.25], ["O", "8f", 0.0001, 0.2074, 0.46], ["O", "8f", 0.1109, 0.1679, 0.2879], ["O", "8f", 0.1155, 0.4705, 0.1627], ["O", "8f", 0.1413, 0.1878, 0.9297], ["O", "8f", 0.1962, 0.4131, 0.4177], ["O", "8f", 0.2316, 0.2573, 0.1993]], "relaxed_in": "r²SCAN", "starting_structure": "a measured one from the Crystallography Open Database"}, "ground_state": {"method": "r²SCAN", "program": "dft", "energy_above_hull_meV_per_atom": 0, "magnetic_order": "ferrimagnetic"}, "notes_on_the_results": {"notes": ["The optical frequencies at Γ are without the shift of the longitudinal modes, which takes none above the highest.", "The zone's boundary is listed only where a wave doubles the cell. The softest mode there has 30% of its kinetic energy on Ba, 25% on O, 22% on Te and 15% on Cu. O moves furthest.", "A mode at Γ or on the zone's boundary is too soft, beside the calculation's noise, to be sure of its frequency or that it's real, so the displacements are unsettled and may be far off, and the sums at 50 to 200 K are less sure than the rest.", "The remaining notes are on the crystal's structure and ground state.", "Its opposed Cu moments are equal, as in an antiferromagnet, and it counts as ferrimagnetic only because no symmetry relates their sites.", "Without a U, the gap in r²SCAN of a compound with moments on an open d shell can be several times too narrow."]}, "run_times": {"this_property": ["r²SCAN single point, 297 runs (spin-polarised): from 38 s (42 atoms, 48 k-points) to 3.9 min (84 atoms, 24 k-points) on 16 vCPUs, summing to 10 h.", "PBEsol+U single point, 3 runs (42 atoms, spin-polarised): from 17 s (18 k-points) to 33 s (64 k-points) on 16 vCPUs (AMD EPYC), summing to 70 s.", "PBEsol+U search for the lowest filling of the orbitals (42 atoms, 6 k-points, spin-polarised, light settings): 55 s on 4 vCPUs (AMD EPYC).", "PBEsol+U relaxation (42 atoms, 18 k-points, spin-polarised, 9 steps): 40 s on 16 vCPUs (AMD EPYC).", "PBEsol+U single point with band energies, 2 runs (42 atoms, 64 k-points, spin-polarised): 38 s (bands at 14 k-points) and 60 s (bands at 52 k-points) on 16 vCPUs (AMD EPYC).", "PBEsol+U DFPT permittivity and Born charges with their ground state (42 atoms, 30 k-points, further k-points of its own for the field's response, spin-polarised): 2.4 min on 16 vCPUs (AMD EPYC).", "phonopy, phonon spectrum and thermal properties from given force constants (42 atoms): 18 s on 4 vCPUs (AMD EPYC).", "phonopy, phonon density of states from given force constants (42 atoms): 7 s on 4 vCPUs (AMD EPYC).", "phonopy, phonon dispersion from given force constants (42 atoms): 3 s on 4 vCPUs (AMD EPYC).", "Together these used 162 vCPU-hours."]}}